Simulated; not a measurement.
{"formula": "LaNbPt2Sn2", "space_group": "Pmn2_1", "property": "band gap under pressure", "method": {"name": "r²SCAN, from cells of slightly less and more volume with the shape and atoms relaxed, at 0 K", "program": "dft", "known_error": "In our tests of r²SCAN on nine mostly stiff crystals without moments, the gap's dE/d ln V was on average 1.0 eV from the measured one and its dE/dP 7 meV per GPa, though a soft crystal's error per GPa can be many times that."}, "notes": ["The slopes leave out spin–orbit coupling, which can change them.", "The remaining notes are on the crystal's structure and ground state.", "In an intermetallic compound, boride, carbide or silicide of a transition metal, the gap in r²SCAN can be too wide as well as too narrow."], "caution": "Some of these results are doubtful; see the notes after them.", "values": {"gap_slope_with_pressure_meV_per_GPa": -2.1, "gap_slope_with_log_volume_eV": 0.24, "least_direct_gap_slope_with_log_volume_eV": 0.04, "hydrostatic_bulk_modulus_GPa": 112}, "structure": {"cell": {"a": 4.552, "b": 9.373, "c": 6.598}, "sites": [["La", "2a", 0, 0.1182, 0], ["Nb", "2a", 0, 0.6165, 0.001], ["Pt", "2a", 0, 0.3953, 0.7376], ["Pt", "2a", 0, 0.8356, 0.7768], ["Sn", "2a", 0, 0.1477, 0.5075], ["Sn", "2a", 0, 0.6182, 0.4841]], "relaxed_in": "r²SCAN", "starting_structure": "a calculated one from the Open Quantum Materials Database"}, "ground_state": {"method": "r²SCAN", "program": "dft", "energy_above_hull_meV_per_atom": 19, "band_gap_eV": 0.59, "band_gap_with_spin_orbit_eV": 0.54, "magnetic_order": "none"}, "notes_on_the_results": {"notes": ["With 2% less and more volume (steps of 0.02 in ln V), and the shape and atoms relaxed, the pressure changes by +2.35 and −2.13 GPa, which is a bulk modulus of 112 GPa. Each 1% of volume changes a by 0.26%, b by 0.43% and c by 0.31%.", "The r²SCAN gap changes by −6 meV when squeezed and by +3 meV when stretched, so dE/d ln V is 0.24 eV and dE/dP is −2.1 meV per GPa. The two sides differ, so that slope is rough.", "The least direct gap changes by −2 meV when squeezed and by 0 meV when stretched, so its dE/d ln V is 0.04 eV and its dE/dP is −0.4 meV per GPa. The two sides differ, so that slope is rough.", "A slope of under 1 eV in the volume is within the method's error, so even its sign is unsure."]}, "run_times": {"this_property": ["r²SCAN relaxation in a fixed cell, 6 runs (12 atoms, 140 k-points): from 17 s (1 step) to 47 s (5 steps) on 16 vCPUs (Intel Xeon), summing to 3.5 min.", "r²SCAN single point with band energies (12 atoms, 96 k-points, bands at 39 k-points): 34 s on 4 vCPUs (Intel Xeon).", "r²SCAN single point with band energies, 2 runs (12 atoms, 90 k-points, bands at 83 k-points): 17 to 31 s each on 16 vCPUs (Intel Xeon).", "Together these used 71 vCPU-minutes."]}}